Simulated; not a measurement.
{"formula": "Ni2Se3", "space_group": "P-31c", "property": "plasma frequency and Fermi velocity", "method": {"name": "r²SCAN", "program": "The DFT code and BoltzTraP2 26.3.1", "known_error": "In our tests on 28 metals, its plasma frequencies missed the measured ones by 13% in the median and were mostly too high, most of all in the magnets Fe and FeSn, at 1.7 and 2.6 times the measured."}, "notes": ["BoltzTraP2 interpolated the bands from 558 irreducible k-points. The sums over the Fermi surface are at 300 K, without spin–orbit coupling. The plasma frequency is Drude's, unscreened. All electrons are taken to have one mean free path λ, which isn't calculated. Correlations that make electrons heavier are left out.", "These are the figures of the magnetic order that is given, and can change much with that order.", "The remaining notes are on the crystal's structure and ground state.", "Without a U, r²SCAN can turn an insulating sulfide or selenide with moments into a metal, as r²SCAN did GaV₄S₈ in our tests, though most such metals had no gap in HSE06 either.", "r²SCAN can give a metal moments that are too large, or that the real one lacks, and can choose the wrong order."], "structure": {"cell": {"a": 6.214, "c": 10.523}, "sites": [["Ni", "2b", 0, 0, 0], ["Ni", "2c", "1/3", "2/3", 0.25], ["Ni", "4f", "1/3", "2/3", 0.5076], ["Se", "12i", 0.0051, 0.3357, 0.1194]], "relaxed_in": "r²SCAN", "starting_structure": "a calculated one from the Open Quantum Materials Database"}, "values": {"plasma_frequency_eV": 2.54, "rms_fermi_velocity_1e5_m_per_s": 3.2, "resistivity_times_mean_free_path_1e-16_ohm_m2": 28.4, "lowest_plasma_frequency_eV": 2.25, "highest_plasma_frequency_eV": 3.02, "resistivity_times_mean_free_path_along_best_axis_1e-16_ohm_m2": 21.2, "resistivity_times_mean_free_path_along_worst_axis_1e-16_ohm_m2": 34.2, "spin_polarisation_of_current_percent": 2}, "ground_state": {"method": "r²SCAN", "program": "dft", "energy_above_hull_meV_per_atom": 34, "magnetic_order": "ferrimagnetic"}, "notes_on_the_results": {"notes": ["The plasma frequency is 2.25 eV in the ab plane and 3.02 along c, with a root mean square of 2.54.", "The resistivity times λ is 34.2 × 10⁻¹⁶ Ω m² in the ab plane and 21.2 along c, with a harmonic mean of 28.4.", "The mean plasma frequency is 1.81 eV for the majority spin and 1.78 eV for the minority spin, which add in squares. In these sums the two spins have 0.34 and 0.08 states per eV and atom, with root-mean-square velocities of 2.53 and 5.19 × 10⁵ m/s. With one relaxation time, the current's spin polarisation is 2%, in favour of the majority spin."]}, "run_times": {"this_property": ["r²SCAN single point with band energies, 8 runs (20 atoms, 320 k-points, spin-polarised): from 31 s (bands at 40 k-points) to 5.1 min (bands at 279 k-points) on 16 vCPUs, summing to 14 min.", "BoltzTraP2, band interpolation and Boltzmann transport, 4 runs (20 atoms): from 8 s (19 bands, 40 irreducible k-points) to 11 s (20 bands, 558 irreducible k-points) on 4 vCPUs (AMD EPYC), summing to 38 s.", "Together these used 3.9 vCPU-hours."]}}